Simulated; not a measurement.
{"title": "Ga dissolved in Re", "series": ["Ga in elemental metals, on the host's site", "Guests in Re, on the host's site"], "method": "Plane-wave PAW DFT in our DFT code, in a neutral periodic cell of the ideal crystal, of fixed size, at 0 K, with no zero-point energy or spin–orbit coupling. The learned potential PET-OMat-S 1.0 proposed starting structures, and gives none of the values. r²SCAN relaxed them with quicker settings: a 2×2×2 k-mesh, a smearing of 0.2 eV, coarser grids, larger cores for a host's late metals, and plane waves that fade out around 390 eV. r²SCAN's energies are single points at those structures, on a 6×6×5 mesh (interpolated from a coarser one) with that cutoff at 450 eV and a search for lower electronic and magnetic states, and are extrapolated from a smearing of 0.1 eV to none. PBEsol, RPBE and optB86b-vdW gave single points on the coarse mesh, with spin only where r²SCAN has moments and with those structures stretched to each one's own lattice, and take r²SCAN's correction for the mesh.", "definitions": "A solution energy is that of putting one guest atom in the crystal, and is positive where that costs energy. The guest comes from orthorhombic (α) Ga. A removed host atom joins the host. A relaxation volume is by how much the defect would swell the crystal at a fixed shape (which the bulk modulus also assumes), from the cell's pressure. The strain energy is roughly what that swelling would take off the solution energy, and hasn't been taken off. A route's highest saddle includes the making of any vacancy, and so is its activation energy in equilibrium, along its easiest direction. Routes and sites that aren't listed aren't compared, and may be lower.", "known_errors": "These solution energies haven't been checked against measurements. In metals, solutes' activation energies by vacancies were on average 6% off the measured ones, and their differences 74%. That misses our mark for the differences. In tests, a final mesh 1.6 times as dense moved 9 solution energies by 0.03 eV on average (0.9% of their size, and 0.06 eV at most). Cells of twice the size moved 15 solution energies by 0.05 eV on average (1.4% of their size, and 0.19 eV at most). VASP in our DFT code's place moved 9 solution energies by 0.01 eV on average (0.3% of their size, and 0.03 eV at most).", "host": {"name": "Re", "structure": "hexagonal close-packed", "space_group": "P6_3/mmc (194)", "r²SCAN lattice constants, Å": [2.759, 2.759, 4.46], "r²SCAN bulk modulus, GPa": 387, "supercell": "96 sites, at least 11.04 Å from their images"}, "sites": {"on the Re site": {"solution energy, eV": {"r²SCAN": 0.25, "PBEsol": 0.37, "RPBE": 0.43, "optB86b-vdW": 0.45}, "agreement": "r²SCAN, PBEsol, RPBE and optB86b-vdW put it from 0.25 to 0.45 eV, a spread of 80% of r²SCAN's value.", "in r²SCAN": {"guest's nearest atoms' distances, Å": {"Re": [2.76, 2.76, 2.76, 2.76, 2.76, 2.76, 2.76, 2.76, 2.76, 2.76, 2.76, 2.76]}, "guest's Bader charge, e": 0.17, "guest's Bader volume, Å³": 11.9, "guest's moment, μB": 0.0, "relaxation volume, Å³": -0.3, "those distances in the perfect crystal, Å": {"Re": [2.74, 2.74, 2.74, 2.74, 2.74, 2.74, 2.76, 2.76, 2.76, 2.76, 2.76, 2.76]}, "guest's distance from the site, Å": 0.0, "largest move of a host atom, Å": 0.1, "strain energy of the fixed cell, eV": 0.0, "atoms around the guest (x y z from it, Å)": "Re -1.37 -0.79 2.26; Re 0.00 1.58 -2.26; Re 0.00 1.58 2.26; Re -1.37 -0.79 -2.26; Re 1.37 -0.79 -2.26; Re 1.37 -0.79 2.26; Re 1.40 -2.38 0.00; Re 2.76 -0.02 0.00; Re -2.76 -0.02 0.00; Re -1.36 2.40 0.00; Re 1.36 2.40 0.00; Re -1.40 -2.38 0.00"}}}, "compared": {"each route's highest saddle over the guest on its lowest site, eV": {"by vacancies": {"r²SCAN": 4.79, "PBEsol": 5.02, "RPBE": 4.56, "optB86b-vdW": 4.82}}}, "run_times": ["r²SCAN relaxation of the perfect supercell, in our DFT code (96 atoms): 49 s on 16 vCPUs (AMD EPYC).", "r²SCAN single points at the full cutoff, on the fine mesh with a search for lower electronic states, and on the coarse mesh, in our DFT code (96 atoms): 520 s on 16 vCPUs (AMD EPYC).", "single points in PBEsol, RPBE, optB86b-vdW, in our DFT code (96 atoms): 114 s on 8 vCPUs (AMD EPYC).", "relaxations of a reference crystal or molecule in each functional, in our DFT code, 4 runs (2 to 8 atoms): 7 to 183 s each on 8 vCPUs (AMD EPYC).", "a search for single sites' forms with the learned potential PET-OMat-S 1.0, which only proposes structures (96 atoms): 58 s on 4 vCPUs (AMD EPYC).", "r²SCAN relaxations of one site, in our DFT code (96 atoms): 79 s on 8 vCPUs (AMD EPYC 9755).", "r²SCAN single points at the full cutoff, on the fine mesh with a search for lower electronic states, and on the coarse mesh, in our DFT code (96 atoms): 31 s on one H100.", "single points in PBEsol, RPBE, optB86b-vdW, in our DFT code (96 atoms): 19 s on one H100."]}